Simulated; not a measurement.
{"step": "the O vacancy + H₂ → 2 H on its cations", "site": "a vacancy of O", "place": "1.4 Å into the amorphous Al₂O₃ from interface 1, the upper (001) face of Si under Al₂O₃", "stack": "Al₂O₃ on Si(001)", "series": ["the reactions of one O vacancy (at O112, a vacancy of O) in a stack of Al₂O₃ on Si(001), by the reagent", "the step the O vacancy + H₂ → 2 H on its cations, at the O vacancy of amorphous Al₂O₃ in a stack of Al₂O₃ on Si(001), by its depth at interface 1, the upper (001) face of Si under Al₂O₃"], "model": "The clean cell has 255 atoms and is 10.9 × 10.9 Å in the plane. It repeats 17 Å of Si and 15 Å of amorphous Al₂O₃, with no vacuum. The cell is a periodic stack of 17 Å of Si(001), at its own r²SCAN lattice in the plane, and 15 Å of amorphous Al₂O₃, of about 3.2 g/cm³. The channel's two faces have 24 Si–O and 4 Si–H bonds, and 2 Si–Si between their own atoms. The film has just enough oxygen to close every shell. The learned potentials NEP89 and PET-MAD melted the film and cooled it over about 110 ps, with restraints that kept the faces' chosen bonds, the layers and a small dipole, and kept it from crystallising. It was chosen from several such quenches for a clean gap and a weak field in the channel, in r²SCAN. r²SCAN made and undid 12 defects in it, to let it settle, and relaxed its atoms and its period. A real interface has many local structures, and this is only one model. The disorder of so small a cell leaves a built-in field of about 0.7 V/nm in the film, in HSE06, which shifts its levels with depth.", "method": "Plane-wave PAW DFT in our DFT code, with waves that fade out about a cutoff of 510 eV and end at 561, the one k-point (¼, ¼, ¼) and 0.01 eV of Gaussian smearing. A model of springs sketched routes for this step, with its possible partners and the sides from which they meet. A learned potential followed those, and proposed 3 routes. The meta-GGA r²SCAN took a single point at each one's top, and relaxed the ends of each, with all atoms free in a fixed lattice. It ran a climbing-image nudged elastic band of five inner images on 1 of them. The screened hybrid HSE06 then relaxed that route's ends and band again. The values in the double range-separated hybrid HISS are single points on HSE06's structures. The values in r²SCAN+rVV10 and the GGA RPBE are single points on r²SCAN's structures. The periodic images of each stage's fitted dipole are removed by this study's own model of layered dielectrics. Every functional's start, top and end were solved with a search for lower electronic states. This is one step at one site of one model, and another mechanism can be lower. The energies have no vibrations, tunnelling or temperature.", "known_errors": "Against 10 measured activation energies of H₂'s reaction with dangling bonds and of the H's loss, with zero-point terms, HSE06 was 0.35 eV off on average (16% of their size). That missed our marks, but beat predicting no change between like cases. The others' mean misses were: HISS 0.36 eV (17%), r²SCAN 0.39 eV (18%). At the Si and Ge of a channel, its barriers counted from H₂ in the gas were on average 0.33 eV too low (21%), and its energies to free an H atom 0.48 eV too high (18%). Some of the measured barriers count from H₂ dissolved in the oxide, which could move that first error by 0.1 eV (6%) either way. Those are all in Si, SiGe, SiC or SiO₂, and no other material's, passivant's or step's energy was checked. In 162 cases drawn at random, a wider search from another seed found a top over 0.1 eV lower in r²SCAN for 11, by up to 1.05 eV (65% of its barrier). In 124 cases, VASP's r²SCAN barrier on the same structures differed by 0.01 eV on average (0.9%). A site alone was relaxed once from the clean stack's structure, with no search for lower forms. ", "notes": ["In HSE06 and r²SCAN an atom over 5 Å away moves by over 0.4 Å between the ends, so the energies may include a change in the stack itself.", "The two paths differ in whether O113–Al202, Al137–O216, O138–Al244, O183–Al199, O201–Al250, Al161–O183, Al168–O196 and O171–Al187 change, so some of the functionals' spread may come from that."], "conventions": "The reaction energy is the end's less the start's. Each is this route's own local minimum, with the reactants or the products side by side, and their lowest form can lie well under it. Atoms keep their numbers in the clean stack, but for added ones and the site's own H, which follow those, and z runs across the layers. Each near atom is given in one periodic image, so a bond may cross the cell's edge. An IAO charge is an atom's charge in our DFT code's intrinsic atomic orbitals.", "bonds_in_HSE06": {"broken": ["O113–Al202", "Al132–O186", "Al137–O216", "O138–Al244", "Al161–O233", "O183–Al199", "O201–Al250", "H256–H257"], "formed": ["Si101–H257", "Al132–O201", "Al161–O183", "Al168–O186", "Al168–O196", "O171–Al187", "Al199–H256", "Al202–H256"]}, "barrier_eV": {"HSE06": 0.74, "HISS": 0.7, "r²SCAN": 0.47, "r²SCAN+rVV10": 0.49}, "reverse_barrier_eV": {"HSE06": 2.26, "HISS": 2.44, "r²SCAN": 2.23, "r²SCAN+rVV10": 2.18}, "reaction_energy_eV": {"HSE06": -1.52, "HISS": -1.75, "r²SCAN": -1.76, "r²SCAN+rVV10": -1.69}, "agreement_of_the_functionals": {"spread_of_the_barrier": "0.27 eV, or 36% of HSE06's barrier", "all_give_the_reaction_energy_one_sign": true}, "paths": {"HSE06": {"distance_along_it_angstrom": [0.0, 1.29, 2.34, 3.41, 5.0, 6.53, 8.14], "uncorrected_energy_eV": [0.0, 0.15, 0.25, 0.38, 0.73, -0.25, -1.59], "lengths_angstrom": {"Si101–H257": [2.8, 2.75, 2.76, 2.85, 2.53, 1.59, 1.47], "O113–Al202": [2.12, 2.16, 2.62, 2.7, 2.65, 2.63, 2.84], "Al132–O186": [1.88, 1.9, 2.02, 2.33, 2.51, 2.55, 2.43], "Al132–O201": [2.55, 2.45, 2.17, 1.98, 1.92, 1.91, 1.93], "Al137–O216": [2.0, 2.59, 2.78, 2.82, 2.8, 2.76, 2.8], "O138–Al244": [2.18, 2.31, 2.36, 2.51, 2.57, 2.58, 2.53], "Al161–O183": [2.32, 2.09, 1.87, 1.86, 1.84, 1.81, 1.8], "Al161–O233": [2.01, 2.05, 2.27, 2.39, 2.5, 2.48, 2.51], "Al168–O186": [2.56, 2.57, 2.42, 2.18, 2.08, 2.04, 2.11], "Al168–O196": [2.6, 2.44, 2.2, 2.18, 2.15, 2.14, 2.13], "O171–Al187": [2.7, 2.1, 2.03, 2.0, 2.03, 2.04, 2.0], "O183–Al199": [1.83, 2.13, 2.77, 2.9, 3.03, 3.04, 3.03], "Al199–H256": [3.67, 3.69, 3.67, 3.15, 2.15, 1.6, 1.62], "O201–Al250": [2.14, 2.29, 2.44, 2.54, 2.58, 2.58, 2.56], "Al202–H256": [3.52, 3.44, 3.34, 3.05, 2.79, 2.52, 1.89], "H256–H257": [0.75, 0.75, 0.75, 0.75, 0.77, 1.32, 2.06]}}, "r²SCAN": {"distance_along_it_angstrom": [0.0, 0.95, 1.98, 3.3, 4.45, 5.48, 6.6], "uncorrected_energy_eV": [0.0, 0.06, 0.2, 0.51, 0.17, -1.28, -1.77], "lengths_angstrom": {"Si101–H257": [2.78, 2.83, 2.85, 2.5, 1.91, 1.47, 1.47], "Al132–O186": [1.92, 2.22, 2.46, 2.54, 2.58, 2.58, 2.48], "Al132–O201": [2.42, 2.03, 1.95, 1.92, 1.91, 1.91, 1.92], "Al161–O233": [2.19, 2.32, 2.44, 2.49, 2.45, 2.48, 2.5], "Al168–O186": [2.53, 2.23, 2.11, 2.06, 2.03, 2.04, 2.09], "Al199–H256": [3.8, 3.61, 2.98, 2.2, 1.7, 1.58, 1.62], "Al202–H256": [3.41, 3.27, 2.95, 2.85, 2.61, 2.26, 1.89], "H256–H257": [0.74, 0.74, 0.74, 0.77, 0.98, 1.76, 2.08]}}}, "hydrogen's_vibrations_in_r²SCAN": {"moving_atoms_with_all_others_held": ["H256", "H257"], "harmonic_modes_per_cm": {"start": [220, 267, 343, 424, 506, 4341], "top": ["255i", 314, 538, 698, 915, 3869], "end": [613, 760, 894, 1072, 1805, 2289]}, "zero_point_energy_to_add_eV": {"barrier": {"H": 0.014, "D": 0.01}, "reverse_barrier": {"H": -0.068, "D": -0.048}, "reaction_energy": {"H": 0.083, "D": 0.058}}}, "rates": {"about": "Estimates as (kT/h) exp(−barrier/kT), with any zero-point term above, and with no entropy or tunnelling. They are for atoms that already lie as at that end, so the supply of a reactant isn't in them. A barrier under 0.15 eV has none, nor has a path with no top between its ends, or an end that is held or that lies over a dip. The isotope ratio is from the harmonic partition functions of the modes above. An error of 0.1 eV is a factor of 18 at 125 °C, and of 6 at 400 °C.", "forward at 125 °C": {"log10_per_second": {"HSE06": 3.4, "HISS": 3.9, "r²SCAN": 6.8, "r²SCAN+rVV10": 6.5}, "spread_in_decades": 3.4, "rate_over_that_with_D_for_every_moving_H": 1.4}, "forward at 400 °C": {"log10_per_second": {"HSE06": 7.5, "HISS": 7.8, "r²SCAN": 9.5, "r²SCAN+rVV10": 9.4}, "spread_in_decades": 2.0, "rate_over_that_with_D_for_every_moving_H": 1.5}, "reverse at 125 °C": {"log10_per_second": {"HSE06": -14.8, "HISS": -17.1, "r²SCAN": -14.4, "r²SCAN+rVV10": -13.8}, "spread_in_decades": 5.1, "rate_over_that_with_D_for_every_moving_H": 1.5}, "reverse at 400 °C": {"log10_per_second": {"HSE06": -3.3, "HISS": -4.6, "r²SCAN": -3.0, "r²SCAN+rVV10": -2.7}, "spread_in_decades": 3.0, "rate_over_that_with_D_for_every_moving_H": 1.3}}, "electrons_in_HSE06": {"gap of Si, eV": 1.13, "start": {"iao_charges": {"H256": 0.02, "H257": -0.01, "Si101": 0.19, "Al199": 1.3, "Al202": 1.29}, "localised orbitals over the valence edge of Si": [{"eV": -0.08, "spin": "both", "filling": 1.0, "largest_shares": {"Si101": 0.3, "Si90": 0.08, "Si95": 0.05}}]}, "top": {"iao_charges": {"H256": 0.06, "H257": 0.03, "Si101": 0.16, "Al199": 1.34, "Al202": 1.27}, "localised orbitals over the valence edge of Si": [{"eV": -0.18, "spin": "both", "filling": 1.0, "largest_shares": {"Si101": 0.25, "Si90": 0.06, "Si95": 0.05, "H257": 0.05}}]}, "end": {"iao_charges": {"H256": -0.26, "H257": -0.08, "Si101": 0.59, "Al199": 1.24, "Al202": 1.27}}}, "ends_in_HSE06": {"start": [{"atom": "H256", "bonds_angstrom": {"H257": 0.746}}, {"atom": "H257", "bonds_angstrom": {"H256": 0.746}}, {"atom": "Si101", "bonds_angstrom": {"O107": 1.828, "Si90": 2.394, "Si95": 2.411}, "bond_angles_degrees": [90.3, 100.2, 105.3]}, {"atom": "Al199", "bonds_angstrom": {"O235": 1.752, "O230": 1.781, "O166": 1.811, "O183": 1.826}, "bond_angles_degrees": [89.1, 97.1, 98.4, 99.3, 119.7, 139.8]}, {"atom": "Al202", "bonds_angstrom": {"O245": 1.769, "O183": 1.775, "O234": 1.851, "O107": 1.853, "O113": 2.115}}], "end": [{"atom": "H256", "bonds_angstrom": {"Al199": 1.616, "Al202": 1.885}, "bond_angles_degrees": [112.5]}, {"atom": "H257", "bonds_angstrom": {"Si101": 1.466}}, {"atom": "Si101", "bonds_angstrom": {"H257": 1.466, "O107": 1.746, "Si95": 2.32, "Si90": 2.346}, "bond_angles_degrees": [101.8, 106.7, 109.5, 110.8, 112.3, 114.9]}, {"atom": "Al199", "bonds_angstrom": {"H256": 1.616, "O235": 1.73, "O166": 1.748, "O230": 1.76}, "bond_angles_degrees": [105.1, 105.5, 110.6, 111.1, 112.1, 112.6]}, {"atom": "Al202", "bonds_angstrom": {"O183": 1.733, "O245": 1.812, "O234": 1.815, "H256": 1.885, "O107": 1.944}}]}, "near_atoms_in_HSE06_angstrom": {"start": {"H257": [0.17, 1.22, -1.18], "H256": [0.45, 1.88, -0.96], "Al199": [0.25, -0.79, 1.55], "O230": [-1.43, -0.21, 1.54], "Si101": [0.94, -1.38, -1.87], "O109": [-2.31, 0.83, -0.76], "O183": [1.62, 0.39, 1.29], "O107": [2.4, -0.32, -1.56], "Al202": [2.8, -0.43, 0.25], "Al127": [-2.7, -0.64, 0.38], "O149": [-0.3, 1.67, 2.87], "O166": [0.52, -0.66, 3.34], "O235": [-0.07, -2.51, 1.44], "Si98": [-2.3, 0.7, -2.44], "O233": [1.06, 3.17, 0.95], "Si90": [-0.38, -0.18, -3.47], "O234": [2.5, -2.14, 0.9], "Al224": [1.29, 1.03, 3.44], "Al174": [-1.53, 0.38, 3.21], "O216": [-2.67, -2.41, 0.5], "Al161": [2.87, 2.34, 1.21], "Si102": [3.27, 1.09, -1.97], "H114": [0.41, 3.94, -1.13], "O111": [-0.95, -3.71, -1.24], "O113": [3.37, 1.51, -0.37], "Al137": [-1.08, -3.62, 0.47], "Al175": [1.49, -3.35, 1.69], "O245": [4.48, -0.88, 0.56], "Al157": [2.13, -1.47, 4.12], "O186": [-2.84, 1.63, 3.49], "Si95": [2.24, -2.77, -3.34], "Si103": [1.19, 4.43, -2.28], "Al249": [4.25, -2.74, 0.82], "O171": [1.85, -3.12, 3.44], "O196": [4.34, 1.48, 2.07], "Al169": [5.4, 0.09, 1.69], "Al187": [0.28, -3.2, 5.63], "O138": [-1.44, -2.68, 5.92], "Al132": [-3.98, 0.49, 4.43], "Al168": [-4.9, 3.13, 3.2], "Al250": [-2.65, -1.1, 6.11], "O201": [-4.54, -1.8, 5.4], "Al244": [-2.55, -3.95, 7.3]}, "top, those over 0.1 Å from the start": {"H257": [0.0, 0.0, 0.0], "H256": [0.13, 0.56, 0.51], "Al199": [-0.24, -1.19, 1.7], "O230": [-1.8, -0.46, 1.7], "O183": [2.09, 0.72, 1.42], "O107": [2.39, -0.21, -1.37], "Al202": [2.68, -0.57, 0.42], "Al127": [-2.96, -0.66, 0.32], "O149": [-0.43, 1.48, 2.7], "O166": [0.72, -0.78, 3.07], "O235": [-0.23, -2.89, 1.63], "O233": [0.84, 3.17, 0.93], "O234": [2.38, -2.2, 1.19], "Al224": [1.33, 0.98, 3.18], "Al174": [-1.91, 0.54, 3.14], "O216": [-3.01, -2.38, 0.36], "Al161": [3.13, 2.22, 1.24], "Si102": [3.38, 1.12, -1.89], "H114": [0.43, 3.85, -1.17], "O111": [-0.94, -3.79, -1.18], "O113": [3.73, 1.71, -0.43], "Al137": [-0.83, -4.12, 0.49], "Al175": [1.5, -3.57, 1.92], "O245": [4.37, -0.94, 0.68], "Al157": [2.16, -1.47, 4.02], "O186": [-3.08, 1.84, 3.29], "Al249": [4.16, -2.81, 0.93], "O171": [1.67, -3.24, 3.71], "O196": [4.57, 1.58, 2.27], "Al187": [0.45, -3.21, 5.32], "O138": [-1.3, -2.55, 5.66], "Al132": [-4.24, 0.16, 4.76], "Al168": [-4.88, 2.87, 3.21], "Al250": [-2.34, -1.07, 6.18], "O201": [-4.73, -1.6, 5.36]}, "end, those over 0.1 Å from the start": {"H257": [0.59, -2.07, -1.19], "H256": [0.52, -0.73, 0.36], "Al199": [-0.2, -1.23, 1.72], "O230": [-1.78, -0.47, 1.72], "Si101": [1.23, -1.3, -2.27], "O183": [2.06, 0.78, 1.49], "O107": [2.3, -0.26, -1.37], "Al202": [2.4, -0.62, 0.54], "Al127": [-2.95, -0.67, 0.39], "O149": [-0.45, 1.5, 2.76], "O166": [0.7, -0.79, 3.15], "O235": [-0.29, -2.96, 1.77], "O233": [0.81, 3.18, 0.94], "O234": [2.3, -2.3, 1.21], "Al224": [1.3, 0.99, 3.22], "Al174": [-1.9, 0.52, 3.17], "O216": [-3.04, -2.38, 0.38], "Al161": [3.11, 2.23, 1.27], "Si102": [3.35, 1.08, -1.86], "H114": [0.49, 3.85, -1.14], "O111": [-0.98, -3.79, -1.11], "O113": [3.66, 1.72, -0.43], "Al137": [-0.87, -4.14, 0.56], "Al175": [1.44, -3.65, 2.01], "O245": [4.18, -0.91, 0.73], "O186": [-3.1, 1.79, 3.33], "Si95": [2.47, -2.81, -3.52], "Al249": [4.08, -2.79, 0.95], "O171": [1.66, -3.25, 3.79], "O196": [4.54, 1.59, 2.29], "Al169": [5.26, 0.05, 1.73], "Al187": [0.43, -3.21, 5.35], "O138": [-1.33, -2.56, 5.69], "Al132": [-4.26, 0.18, 4.74], "Al168": [-4.92, 2.86, 3.23], "Al250": [-2.38, -1.06, 6.19], "O201": [-4.75, -1.58, 5.36]}}, "run_times": ["r²SCAN relaxation in our DFT code (255 atoms): 63 s on 16 vCPUs (AMD EPYC).", "r²SCAN single point with a search for lower states in our DFT code, 5 runs (254 to 256 atoms): 123 to 584 s each on 16 vCPUs (AMD EPYC, Intel Xeon).", "sketches of the reaction's routes from a model of springs: 4 s on 2 vCPUs (AMD EPYC).", "searches for saddles and their ends with a learned potential, and not DFT (256 atoms): 26 s on one shared H100.", "r²SCAN single point in our DFT code, 3 runs (256 atoms): 51 to 101 s each on 16 vCPUs (AMD EPYC, Intel Xeon, Intel Xeon 6975P-C).", "r²SCAN relaxation of a reaction's end in our DFT code, 7 runs (254 to 256 atoms): 96 to 252 s each on 16 vCPUs (AMD EPYC 9755, Intel Xeon, Intel Xeon 6975P-C).", "r²SCAN elastic band in our DFT code (256 atoms): 863 s on 16 vCPUs (AMD EPYC).", "HSE06 relaxation in our DFT code (255 atoms): 289 s on 16 vCPUs (AMD EPYC).", "HSE06 single point with a search for lower states in our DFT code (255 atoms): 433 s on 32 vCPUs (AMD EPYC).", "HSE06 relaxation of a reaction's end in our DFT code, 2 runs (256 atoms): 401 to 1,083 s each on 16 vCPUs (Intel Xeon, Intel Xeon 6975P-C).", "HSE06 elastic band in our DFT code (256 atoms): 2,634 s on 32 vCPUs (Intel Xeon).", "HSE06 single point with a search for lower states in our DFT code, 4 runs (254 to 256 atoms): 32 to 33 s each on one H100.", "HSE06 relaxation of a reaction's end in our DFT code (254 atoms): 21 s on one H100.", "HISS single point with a search for lower states in our DFT code, 4 runs (254 to 256 atoms): 47 to 49 s each on one H100.", "HISS single point with a search for lower states in our DFT code (255 atoms): 512 s on 32 vCPUs (AMD EPYC).", "RPBE single point with a search for lower states in our DFT code, 5 runs (254 to 256 atoms): 104 to 231 s each on 16 vCPUs (Intel Xeon).", "r²SCAN+rVV10 single point with a search for lower states in our DFT code, 5 runs (254 to 256 atoms): 99 to 350 s each on 16 vCPUs (AMD EPYC, Intel Xeon).", "r²SCAN displacements of hydrogen in our DFT code, 3 runs (256 atoms): 332 to 511 s each on 16 vCPUs (Intel Xeon)."]}